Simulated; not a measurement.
{"formula": "SrLaAgSe2S", "space_group": "Cmcm", "property": "point defect", "of": {"defect": "Se vacancy"}, "method": {"name": "HSE06 supercell at one k-point, with the atoms held where r²SCAN+rVV10 left them after a search in PBEsol, and corrected for its size", "program": "VASP 6.6.1, with our DFT code for the band gap and the permittivities, and pydefect 0.10.1 for the correction", "known_error": "Seven anion vacancies' levels were 0.5 eV from measured ones on average."}, "notes": ["Charges from +2 to 0 were calculated, in a supercell of 60 atoms whose images lie 10.8 Å apart. There, at one mean-value k-point, away from Γ, VASP relaxed six defect structures with PBEsol, and then, with r²SCAN+rVV10, the best at each charge that the defect held. A relaxation stops, often at its first step in the second functional, once it is predicted to gain under 4 meV more in the first or 8 meV in the second, and that gain is counted. One that runs out of steps may have up to 50 meV left. The size correction (after Kumagai and Oba) uses a static permittivity of 12.6 to 18.0 by axis.", "The remaining notes are on the crystal's structure and ground state.", "r²SCAN+rVV10 puts Cu's and Ag's filled d levels too high, so such a compound's gap is typically 0.6 to 1.1 eV too narrow, and can close."], "caution": "Some of these results are doubtful; see the notes after them.", "values": {"host_band_gap_eV": 2.31, "stable_charges": [2, 1, 0], "further_charges_may_be_stable": true, "transition_levels": [{"charges": "+2/+1", "above_valence_band_eV": 1.15, "below_conduction_band_eV": 1.17}, {"charges": "+1/0", "above_valence_band_eV": 1.49, "below_conduction_band_eV": 0.82}]}, "structure": {"cell": {"a": 4.251, "b": 13.63, "c": 10.77}, "sites": [["Ag", "4c", 0, 0.4772, 0.25], ["Sr", "4c", 0, 0.7426, 0.25], ["La", "4a", 0, 0, 0], ["Se", "8f", 0, 0.352, 0.065], ["S", "4c", 0, 0.0852, 0.25]], "relaxed_in": "r²SCAN+rVV10", "starting_structure": "a calculated one from the Open Quantum Materials Database"}, "ground_state": {"method": "r²SCAN+rVV10", "program": "our DFT code", "energy_above_hull_meV_per_atom": 26, "magnetic_order": "none"}, "notes_on_the_results": {"notes": ["VASP then ran HSE06 on three of the defect's structures and on the perfect cell, with the atoms held. Those are the states that were stable in r²SCAN or might become so, and the hybrid hasn't tested any other charge. The valence-band top is the perfect cell's highest level, moved by r²SCAN's step from its k-point to the true top, and the gap of 2.3 eV is HSE06's by our DFT code.", "As the Fermi level rises through the gap, the defect's charge goes from +2 to +1, then 0. (+2/+1) lies 1.15 eV above the valence-band top and 1.17 eV below the conduction-band bottom. (+1/0) lies 1.49 eV above the valence-band top and 0.82 eV below the conduction-band bottom. No negative state was found to be stable in the gap.", "Counting from the valence-band top, the study from r²SCAN+rVV10's energies, in the same gap, has (+2/+1) at 0.98 eV; (+1/0) at 1.34 eV.", "At a charge of +2, its nearest Ag (at first 2.62 Å away) moves about 0.3 Å outwards, and its 2 nearest La (at first 3.01 Å away) move about 0.2 Å outwards. At a charge of +1, with one unpaired electron and 65% of the atoms' spin on one Ag and two La, its nearest Ag (at first 2.62 Å away) moves about 0.3 Å inwards, and its 2 nearest La (at first 3.01 Å away) move about 0.1 Å outwards. At a charge of 0, its nearest Ag (at first 2.62 Å away) moves about 0.85 Å inwards, and its 2 nearest La (at first 3.01 Å away) move by under 0.05 Å on average.", "Much of the conduction-band bottom lies on La, whose 4f levels r²SCAN+rVV10 misplaces, so the defect's levels are less sure than usual. No run was made at a negative charge, since the search stops where PBEsol shows no level of the defect's own for more electrons, so such a state isn't ruled out."]}, "run_times": {"this_property": ["Our DFT code, r²SCAN single point, 2 runs (12 atoms): 12 s (48 k-points) and 20 s (144 k-points) on 4 vCPUs (AMD EPYC).", "Our DFT code, r²SCAN single point with band energies, 2 runs (12 atoms, 48 k-points): 16 s (bands at 16 k-points) and 19 s (bands at 52 k-points) on 4 vCPUs (AMD EPYC).", "Our DFT code, HSE06 single point with band energies (12 atoms, 48 k-points, bands at 2 k-points): 2.5 min on 16 vCPUs (AMD EPYC).", "Our DFT code, r²SCAN single point with band energies (12 atoms, 96 k-points, bands at 4 k-points): 20 s on 4 vCPUs (AMD EPYC).", "Our DFT code, r²SCAN DFPT Γ-point phonons, permittivity and Born charges with their ground state (12 atoms, 81 k-points, further k-points of its own for the field's response): 72 s on 16 vCPUs (AMD EPYC).", "pydefect, finite-size charge corrections, 8 runs: 2 to 3 s each on 4 vCPUs (AMD EPYC), summing to 18 s.", "Its runs, timed or not, include those on the perfect crystal, and the semilocal search for the defect's structures."]}}